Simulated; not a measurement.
{"material": "amorphous Ti₅₁Ba₄₉ oxide", "nominal_atomic_percent": {"Ba": 19.52, "O": 60.16, "Ti": 20.32}, "how_its_cells_were_made": "The learned potential PET-MAD-S 1.6 cooled 6 melts of about 98 atoms (starting temperature 3700 to 4200 K) at 81 to 93 K/ps, with its pressure corrected to DFT's, to 45% of their starting temperature, and then to 300 K in a few ps. VASP, in r²SCAN+rVV10 without spin, then relaxed each glass's atoms and volume at 0 K. Springs kept the hot anions from pairing. So fast a quench leaves more disorder than a real glass has, and the composition may really crystallise or unmix.", "cells": 6, "density": {"method": "The volume that VASP's r²SCAN+rVV10 gave after the learned potential's quench.", "known_error": "It was 4% from the measured density (root mean square) in 45 oxide glasses and dense films.", "g_per_cm3": 4.67}, "thermal_conductivity": {"method": "Calculated by the harmonic theory of Allen and Feldman, in r²SCAN+rVV10 without spin, by our plane-wave PAW DFT code. That relaxed each cell's atoms again at its volume, to 0.003 eV/Å, and found its force constants by perturbation theory, at 500 eV and Γ. They were interpolated to 4×4×4 wavevectors, with the long-ranged forces of the Born charges. A mode's diffusivity sums its couplings to the others by the heat flux, and we gave that sum's delta function a Gaussian's standard deviation of 0.9 to 0.96 meV, which is four spacings of the lower half of the modes. The modes have Bose–Einstein statistics, and the structure is frozen at every temperature. Anharmonicity, the long free paths of sound waves, any electrons' heat and a film's interfaces are left out.", "known_error": "It usually reads low, and it failed its check on films. For about 55 bulk oxide glasses at room temperature, it gave a median 0.8 of the measured value, and 0.65 to 1.1 for eight in ten. About a quarter of those were measured as diffusivities, which we multiplied by our own heat capacities. For 19 oxide and nitride films the median was 0.8 too, but that range was 0.5 to 1.6, and it predicted the changes between one laboratory's films no better than assuming none. In–Zn and In–Ga–Zn oxides read 0.45 to 0.75, and no oxide of Hf or Zr could be checked. Other temperatures are nearly unchecked, and the cold values can be much lower still, as Si₃N₄'s was at 100 K.", "numerical_tests": "In tests on three to fourteen oxide cells each, other k-points, a higher cutoff or HSE06 moved the value at 300 K by under 2%. Twice the atoms moved Al₂O₃'s by 2%, and SiO₂'s by −1 ± 8%. VASP's force constants, with our own sum, agreed within 3% in two cells.", "cautions": ["Some of these results are doubtful; see the notes after them."], "at_300_k_w_per_m_k": 0.543, "its_standard_error_over_the_cells": 0.005, "by_cell_at_300_k_w_per_m_k": {"1": 0.532, "2": 0.551, "3": 0.544, "4": 0.561, "5": 0.545, "6": 0.527}, "thermal_diffusivity_at_300_k_mm2_per_s": 0.274, "by_temperature_w_per_m_k": {"100 K": 0.323, "150 K": 0.409, "200 K": 0.469, "250 K": 0.512, "300 K": 0.543, "400 K": 0.584, "500 K": 0.607, "600 K": 0.621}, "notes_on_the_results": {"cautions": ["In cells 3 and 4, some interpolated modes away from Γ are imaginary, and are left out."]}}, "minimum_thermal_conductivity": {"method": "Cahill and Pohl's formula, for comparison, with the speeds of sound from Voigt's averages of VASP's r²SCAN+rVV10 elastic constants. For those a learned potential proposed how the ions follow a strain.", "known_error": "For about 75 oxides and nitrides, the value at 300 K was a median 1.0 times the measured one, and 0.7 to 1.6 for eight in ten. Such cells' Young's moduli average about a fifth under the measured ones, so the speeds are probably a tenth low.", "longitudinal_and_transverse_speeds_km_per_s": [4.29, 2.18], "at_300_k_w_per_m_k": 0.69, "at_high_temperature_w_per_m_k": 0.75}, "thermodynamics": {"method": "Our harmonic sums over the same r²SCAN+rVV10 modes of our DFT code, at constant volume.", "known_error": "They weren't checked against measurements. They leave out anharmonicity, expansion, the glass transition and the configurational entropy.", "heat_capacity_j_per_g_k": {"100 K": 0.212, "150 K": 0.291, "200 K": 0.35, "250 K": 0.393, "300 K": 0.424, "400 K": 0.465, "500 K": 0.488, "600 K": 0.503}, "vibrational_entropy_at_300_k_j_per_k_and_mole_of_atoms": 24.0, "zero_point_energy_mev_per_atom": 61.6}, "vibrations": {"method": "Our sums over the same harmonic r²SCAN+rVV10 modes and Allen–Feldman diffusivities of our DFT code, with the cells pooled. A participation ratio is 1 where all atoms share a mode's energy equally.", "known_error": "They weren't checked against measurements. In four cells of various glasses, VASP's wavenumbers agreed within about 5 cm⁻¹ (root mean square). So small a cell describes the lowest band poorly, and overstates a localised mode's participation ratio.", "columns": ["per cent of the modes", "their mean diffusivity in mm²/s", "per cent of the conductivity at 300 K", "their mean participation ratio at Γ", "per cent of the infrared intensity at Γ, by the Born charges of every cell"], "by_wavenumber_per_cm": {"0 to 50": [4.1, 0.608, 11.5, 0.17, 0.3], "50 to 100": [12.6, 0.387, 22.5, 0.2, 1.4], "100 to 150": [10.6, 0.292, 14.0, 0.34, 4.0], "150 to 200": [9.9, 0.234, 10.2, 0.42, 5.0], "200 to 250": [8.3, 0.212, 7.4, 0.39, 3.0], "250 to 300": [7.7, 0.219, 6.8, 0.35, 4.2], "300 to 350": [7.9, 0.236, 7.1, 0.34, 6.2], "350 to 400": [6.9, 0.248, 6.1, 0.34, 6.9], "400 to 450": [5.0, 0.18, 3.0, 0.26, 5.1], "450 to 500": [3.5, 0.14, 1.5, 0.19, 5.1], "500 to 550": [2.9, 0.145, 1.2, 0.16, 6.7], "550 to 600": [2.7, 0.18, 1.2, 0.16, 7.3], "600 to 650": [3.4, 0.167, 1.3, 0.18, 12.7], "650 to 700": [3.8, 0.261, 2.1, 0.22, 16.4], "700 to 750": [3.4, 0.282, 1.8, 0.22, 9.2], "750 to 800": [3.7, 0.228, 1.4, 0.18, 4.1], "800 to 850": [3.0, 0.175, 0.8, 0.13, 2.1], "850 to 900": [0.6, 0.051, 0.0, 0.05, 0.4]}}, "dielectric_response": {"method": "Perturbation theory in r²SCAN+rVV10 by our DFT code, on a shifted 2×2×2 mesh, with the ions' part from the harmonic modes at Γ. One soft mode can dominate that part in a cell, so these are medians over every cell.", "known_error": "These weren't themselves checked against measurements. In 356 oxide cells both constants were a median 2% above those of a method in VASP, whose static constant erred by about 25% against measured oxides. That one was 1.6 to 1.8 times too high for five of nine films with much La or Zr, and only 0.4 to 0.6 of the four highest measured constants, those of Nb₂O₅, SrTa₂O₆, LaLuO₃ and a bismuth borate.", "electronic_dielectric_constant": 3.79, "static_dielectric_constant": 15.6, "mean_born_charges_e": {"Ba": 2.79, "O": -2.25, "Ti": 4.0}}, "run_times": ["r²SCAN+rVV10 relaxation, perturbation theory with a field and Allen–Feldman sums in our DFT code, 6 runs (98 to 100 atoms): 562 to 710 s each on 16 vCPUs (AMD EPYC)."]}